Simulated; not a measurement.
{"formula": "K3Sc2MoO6", "space_group": "C2/m", "property": "band gap", "method": {"name": "HSE06, without phonons or spin–orbit coupling", "program": "dft", "known_error": "In our one test on a magnet of a 4d or 5d metal HSE06's gap was about 2 eV wider than the measured one, and in 44 magnetic insulators of 3d metals it missed by 0.7 eV on average."}, "notes": ["Whether the gap is direct is judged in the zone of the magnetic cell, which is twice as large as the crystal's primitive cell and folds its bands.", "Excitations within a partly filled d shell can absorb light far below this gap.", "An atomic sphere holds only a third to three quarters of a 4d or 5d ion's spin.", "The remaining notes are on the crystal's structure and ground state.", "The gap in r²SCAN+U may be too narrow, but a U on Mo or W can also open a gap in a crystal that is really a metal.", "r²SCAN+U can choose the wrong magnetic order, or give one to a crystal that really has none."], "caution": "Some of these results are doubtful; see the notes after them.", "values": {"band_gap_eV": 2.93, "gap_type": "direct", "least_direct_gap_eV": 2.93, "sizes_of_the_largest_moments_within_atomic_spheres_μB": {"Mo": 1.75}}, "structure": {"cell": {"a": 5.585, "b": 9.671, "c": 6.351, "beta": 107.03}, "sites": [["K", "2a", 0, 0, 0], ["K", "4g", 0, 0.3353, 0], ["Sc", "4h", 0, 0.1668, 0.5], ["Mo", "2d", 0, 0.5, 0.5], ["O", "4i", 0.2215, 0, 0.6792], ["O", "8j", 0.229, 0.3309, 0.6796]], "relaxed_in": "r²SCAN+U (U = 2.7 eV on Mo)", "starting_structure": "a calculated one from the Alexandria database"}, "ground_state": {"method": "r²SCAN+U", "program": "dft", "energy_above_hull_meV_per_atom": 2, "band_gap_eV": 2.93, "magnetic_order": "antiferromagnetic"}, "notes_on_the_results": {"notes": ["HSE06 can hold up moments and open a false gap in a compound of a 4d or 5d metal that is really a metal, as many ruthenates and molybdates are.", "The remaining notes are on the crystal's structure and ground state.", "The lowest calculated mixture of competing phases rests on the fitted energy of Mo, with which that metal's compounds are usually off by 0.1 eV for each of its atoms, and seldom by over 0.3. Alloys and other metal-rich compounds of Mo are left out in r²SCAN+U, and one of them might lower the mixture."]}, "run_times": {"this_property": ["HSE06 single point with band energies (24 atoms, 30 k-points, bands at 4 k-points, spin-polarised): 79 s on 16 vCPUs (Intel Xeon).", "PBEsol+U single point (24 atoms, 9 k-points, spin-polarised): 17 s on 4 vCPUs (Intel Xeon).", "HSE06 single point (24 atoms, 30 k-points, spin-polarised): 24 s on 16 vCPUs (AMD EPYC).", "Together these used 29 vCPU-minutes."]}}